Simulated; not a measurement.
{"formula": "SrMgPtGa2", "space_group": "Imm2", "property": "electric field gradients and quadrupole couplings", "method": {"name": "r²SCAN", "program": "dft", "known_error": "These runs use's own PAW data, which differ from the ground state's."}, "notes": ["The gradients are for atoms at rest. Vzz is the tensor's principal value of largest size. A coupling is the size of eQVzz/h, for the isotope's tabulated quadrupole moment Q (Stone, IAEA, INDC(NDS)-0833, 2021). A site's number counts its element's sites in the structure's order.", "Spin–orbit coupling is left out, which can move the gradients at and beside Pt. In our tests it moved some heavy elements' by next to nothing, and Bi's in Bi₂Se₃ by over half.", "We haven't compared a gradient at Pt with measurement, so the known error doesn't cover it."], "caution": "Some of these results are doubtful; see the notes after them.", "structure": {"cell": {"a": 4.378, "b": 4.397, "c": 11.096}, "sites": [["Sr", "2a", 0, 0, 0], ["Mg", "2b", 0, 0.5, 0.246], ["Pt", "2a", 0, 0, 0.6173], ["Ga", "2a", 0, 0, 0.3932], ["Ga", "2b", 0, 0.5, 0.7449]], "relaxed_in": "r²SCAN", "starting_structure": "a calculated one from the Alexandria database"}, "values": {"sites": {"Sr": {"Vzz_1e21_V_per_m2": 5.54, "asymmetry": 0.32, "isotope": "87Sr", "quadrupole_coupling_size_MHz": 40.9, "highest_NQR_line_MHz": 6.76}, "Mg": {"Vzz_1e21_V_per_m2": -1.02, "asymmetry": 0.43, "isotope": "25Mg", "quadrupole_coupling_size_MHz": 4.92, "highest_NQR_line_MHz": 1.43}, "Pt": {"Vzz_1e21_V_per_m2": 18.2, "asymmetry": 0.15, "Vzz_axis": "along a"}, "Ga1": {"Vzz_1e21_V_per_m2": -3.12, "asymmetry": 0.35, "isotope": "69Ga", "quadrupole_coupling_size_MHz": 12.9, "highest_NQR_line_MHz": 6.57}, "Ga2": {"Vzz_1e21_V_per_m2": -2.86, "asymmetry": 0.61, "isotope": "69Ga", "quadrupole_coupling_size_MHz": 11.8, "highest_NQR_line_MHz": 6.26}}}, "ground_state": {"method": "r²SCAN", "program": "dft", "energy_above_hull_meV_per_atom": 53, "magnetic_order": "none"}, "notes_on_the_results": {"notes": ["By Löwdin's projections in the DFT code, Pt's d orbitals hold 9.18 electrons, and dxy + dx²−y² − (dxz + dyz)/2 − dz² is −0.13, with z along the axis of Vzz. These counts move charge from anions to cations, so they compare only between sites with like neighbours, and to about 0.03 electron. A positive imbalance makes Vzz more positive, but uneven p orbitals, which aren't counted, often outweigh it.", "The gradient at Pt is what is left of large parts that cancel.", "At Sr, Mg, Ga1 and Ga2, a coarser mesh of k-points may change the gradient by up to a quarter, or by 0.04 × 10²¹ V/m² where it is small."]}, "run_times": {"this_property": ["r²SCAN single point with electric field gradients (5 atoms, 3,840 k-points): 1.9 min on 4 vCPUs (Intel Xeon).", "r²SCAN single point with electric field gradients on a coarser k-mesh as a check (5 atoms, 1,600 k-points): 71 s on 4 vCPUs (Intel Xeon).", "r²SCAN single point (5 atoms, 864 k-points): 40 s on 4 vCPUs (AMD EPYC).", "Together these used 15 vCPU-minutes."]}}